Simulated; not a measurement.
{"formula": "LiTlIrF6", "space_group": "C2/c", "property": "effective masses", "method": {"name": "r²SCAN without spin–orbit coupling or phonons, as the bare bands' conductivity masses, averaged over each edge's carriers at 300 K", "program": "The DFT code and BoltzTraP2 26.3.1"}, "notes": ["A carrier's mass is the harmonic mean over directions.", "The distance to the next band is the least at one k-point, among the states within 0.1 eV of the edge.", "The masses are averaged over magnetic domains.", "Spin–orbit coupling on its heavy atoms can change the masses markedly.", "The moments are held in their order, which a real crystal may have lost at 300 K. Another order, even of nearly the same energy, can halve or double a heavy mass.", "Values are capped at 50 mₑ. A heavier mass is only rough, and the interpolation's noise can make it far too light.", "The remaining notes are on the crystal's structure and ground state.", "With spin–orbit coupling a gap in r²SCAN is usually too narrow, so it needn't be nearer the real one than the gap without.", "The magnetic orders were compared without spin–orbit coupling, which is strong on Ir, and can change which is lowest.", "r²SCAN can choose the wrong magnetic order, or give one to a crystal that really has none."], "caution": "Some of these results are doubtful; see the notes after them.", "values": {"electron_mass_mₑ": "over 50", "electron_masses_by_direction_mₑ": {"along b": "over 50", "at 24° from [101]": "over 50", "at 19° from [10−1]": "over 50"}, "electron_density_of_states_mass_mₑ": 24, "effective_density_of_conduction_states_at_300_K_per_cm3": 3e+21, "distance_to_the_next_conduction_band_of_its_spin_eV": 0.03, "hole_mass_mₑ": 20, "hole_masses_by_direction_mₑ": {"at 10° from [10−1]": 9.6, "along b": 27, "at 33° from the normal to the bc plane": "over 50"}, "hole_density_of_states_mass_mₑ": 13, "effective_density_of_valence_states_at_300_K_per_cm3": 1.1e+21, "distance_to_the_next_valence_band_of_its_spin_eV": 0.01}, "structure": {"cell": {"a": 5.338, "b": 8.963, "c": 12.263, "beta": 90.86}, "sites": [["Li", "4e", 0, 0.3179, 0.25], ["Tl", "4a", 0, 0, 0], ["Ir", "4e", 0, 0.6599, 0.25], ["F", "8f", 0.1397, 0.4985, 0.3365], ["F", "8f", 0.1723, 0.195, 0.8395], ["F", "8f", 0.1915, 0.1702, 0.3378]], "relaxed_in": "r²SCAN", "starting_structure": "a calculated one from the Alexandria database"}, "ground_state": {"method": "r²SCAN", "program": "dft", "energy_above_hull_meV_per_atom": 32, "magnetic_order": "antiferromagnetic", "kind_of_order_is_decided_in_this_method": false}, "notes_on_the_results": {"notes": ["Electrons: 220 mₑ along b, 280 at 24° from [101] and 820 at 19° from [10−1], with a harmonic mean of 330. Their density-of-states mass, with all bands and valleys, is 24.1 mₑ. At the edge's own wavevector, the next band of its spin lies 0.06 eV higher. Among the states within 0.1 eV of the edge, that vertical distance falls to about 0.03 eV.", "Holes: 9.57 mₑ at 10° from [10−1], 27.3 along b and 96 at 33° from the normal to the bc plane, with a harmonic mean of 19.8. Their density-of-states mass, with all bands and valleys, is 12.6 mₑ. At the edge's own wavevector, the next band of its spin lies 0.12 eV lower. Among the states within 0.1 eV of the edge, that vertical distance falls to about 0.01 eV.", "The gap of these bands, 0.54 eV, is well under HSE06's, 2.07, so their edges may be other states than the real ones, or have other shapes.", "The magnetic cell is twice as large as the crystal's primitive cell. That folds the bands, so the next band can be the same one, brought from another wavevector.", "The remaining notes are on the crystal's structure and ground state.", "The crystal's relaxation began in space group P-31c with 18 atoms in the primitive cell, and didn't keep that symmetry.", "The magnetic order is undecided, since the lowest states are too close to rank with confidence.", "The ground state's band edges weren't searched for again with spin–orbit coupling, so its gap with that may be too wide.", "Without a U, the gap in r²SCAN of a compound with moments on an open d shell can be several times too narrow."], "on_the_method": {"known_error": "We have no test on magnets or on bands as narrow as its electrons' and holes', whose masses depend strongly on the functional, and whose real carriers often hop as small polarons."}}, "run_times": {"this_property": ["r²SCAN single point with band energies, 5 runs (36 atoms, 84 k-points, spin-polarised): from 61 s (bands at 1 k-point) to 7.5 min (bands at 320 k-points) on 16 vCPUs (Intel Xeon), summing to 17 min.", "BoltzTraP2, band interpolation and Boltzmann transport (36 atoms, 20 bands, 286 irreducible k-points): 7 s on 4 vCPUs (Intel Xeon).", "Together these used 4.5 vCPU-hours."]}}